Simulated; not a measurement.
{"formula": "SbF3", "space_group": "P4/nmm", "property": "one free layer's structure and bands, and the energy to peel it off the crystal", "method": {"name": "r²SCAN+rVV10, with HSE06 for the gap that is marked so", "program": "dft", "known_error": "In our tests its exfoliation energies lay within the wide scatter of measurements for three crystals and 35% under the one measurement for a fourth, the gaps of 11 monolayers were on average a fifth narrower than tunnelling spectra give on a substrate (which itself narrows them), and the ionisation energies of three dichalcogenides were within 0.15 eV of the usual values on a substrate, so that with the narrow gaps their affinities came out 0.4 to 0.6 eV too large, while wide-gap BN's ionisation energy was 1.5 eV too small. Those tests were all without HSE06."}, "notes": ["The layer's other figures leave out spin–orbit coupling.", "The layer was relaxed with about 14 Å of vacuum between its images, keeping its symmetry, and wasn't tested for distortions or unstable vibrations. Its cell is converged to about 0.3% by its stress, with any steps made between relaxations in fixed cells.", "The space group and the ground state are the bulk crystal's, as are the sizes of the errors in the later notes, though their warnings about the method hold for the layer too.", "The remaining notes are on the crystal's structure and ground state.", "The gap of a halide in r²SCAN+rVV10 is typically 25 to 35% too narrow, by our tests.", "With spin–orbit coupling a gap in r²SCAN+rVV10 is usually too narrow, so it needn't be nearer the real one than the gap without."], "caution": "Some of these results are doubtful; see the notes after them.", "values": {"exfoliation_energy_meV_per_Å2": 8.2, "exfoliation_energy_meV_per_atom": 37, "exfoliation_energy_from_a_better_stacking_meV_per_Å2": 16.5, "layer_band_gap_eV": 4.36, "layer_gap_is_direct": true, "layer_valence_top_at": "Γ", "layer_conduction_bottom_at": "Γ", "layer_band_gap_hse06_eV": 5.01, "layer_band_gap_with_spin_orbit_eV": 4.02, "layer_ionisation_energy_eV": 7.05, "layer_electron_affinity_eV": 2.69, "layer_magnetic_order": "none", "layer_thickness_between_outermost_nuclei_Å": 3.11, "layer_strain_when_freed_percent": -0.2, "layer_spacing_in_the_crystal_Å": 4.98, "shortest_contact_between_layers_Å": 3.08}, "structure": {"free_layer": {"layer_group_in_its_standard_setting": "p4/nmm", "cell": {"a": 5.987, "b": 5.987, "gamma": 90.0}, "columns": ["element", "x", "y", "height_Å"], "atoms": [["Sb", 0.5, 0.5, -0.326], ["Sb", 0.0, 0.0, 0.326], ["F", 0.0, 0.0, -1.557], ["F", 0.25, 0.25, 0.0], ["F", 0.25, 0.75, 0.0], ["F", 0.75, 0.25, 0.0], ["F", 0.75, 0.75, 0.0], ["F", 0.5, 0.5, 1.557]], "relaxed_in": "r²SCAN+rVV10"}, "bulk_crystal": {"origin_choice": 2, "cell": {"a": 5.998, "c": 4.981}, "sites": [["Sb", "2c", 0.25, 0.25, 0.0684], ["F", "2c", 0.25, 0.25, 0.6859], ["F", "4d", 0, 0, 0]], "relaxed_in": "r²SCAN+rVV10", "starting_structure": "a calculated one from the Open Quantum Materials Database"}}, "ground_state": {"method": "r²SCAN+rVV10", "program": "dft", "energy_above_hull_meV_per_atom": 94, "magnetic_order": "none"}, "notes_on_the_results": {"notes": ["By an estimate from runs of rigid layers, the crystal would gain 8.3 meV/Å² by sliding its layers to another stacking.", "Where the edges lie is less sure than the gap, since other valleys may come close.", "In HSE06, by the DFT code, at the same positions and without spin–orbit coupling, the layer's gap is 5.01 eV, direct or nearly so. The crystal's gap in HSE06 is 4.60 eV.", "In the DFT code's r²SCAN+rVV10, the layer's gap is 4.02 eV with spin–orbit coupling and 4.36 eV without.", "The shortest contact between the crystal's layers is Sb–F, which may be partly a chemical bond, unlike those in the van der Waals crystals of our tests.", "The remaining notes are on the crystal's structure and ground state.", "The crystal lies 94 meV per atom above another structure of this formula, a measured one (COD 1527327) in space group Ama2."]}, "run_times": {"this_property": ["r²SCAN+rVV10 single point, 34 runs (8 atoms): from 6 s to 14 s (both of those: 96 k-points) on 4 vCPUs (AMD EPYC), summing to 5.6 min.", "r²SCAN+rVV10 relaxation in a fixed cell, 3 runs (8 atoms, 16 k-points, cell with vacuum): from 15 s (4 steps) to 17 s (5 steps) on 4 vCPUs (AMD EPYC), summing to 47 s.", "r²SCAN+rVV10 single point with band energies, 10 runs (8 atoms, 16 k-points, cell with vacuum): from 10 s (bands at 11 k-points) to 26 s (bands at 30 k-points) on 4 vCPUs (AMD EPYC), summing to 2.3 min.", "HSE06 single point with band energies (8 atoms, 16 k-points, bands at 1 k-point, cell with vacuum): 18 s on 16 vCPUs (AMD EPYC).", "HSE06 single point (8 atoms, 36 k-points): 8 s on 16 vCPUs (AMD EPYC).", "r²SCAN+rVV10+SOC single point with band energies, 2 runs (8 atoms, 16 k-points, cell with vacuum): 13 s (with a search for the band edges over many further k-points) and 14 s (bands at 11 k-points) on 16 vCPUs (AMD EPYC).", "Together these used 49 vCPU-minutes."]}}